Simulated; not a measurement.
{"formula": "Na3VO3Se", "space_group": "R3c", "property": "Bader charges", "method": {"name": "r²SCAN, with Bader's analysis of the density", "program": "our DFT code", "known_error": "In our tests on over 100 crystals, our DFT code's and VASP's mean charges of an element differed by 0.01 e in the median, and by about 0.3 e at most, in perchlorates, where our DFT code's match a calculation with all the electrons."}, "notes": ["A Bader charge is not an oxidation state: in a salt it's usually smaller, and in an alloy it also counts how the atoms share the space.", "Our own script averages the atoms' charges, and gives any maximum of the density on a bond between two like atoms of a non-metal or metalloid to those atoms.", "The remaining notes are on the crystal's structure and ground state.", "In a chromate or an alkali metal's vanadate, the gap in r²SCAN can be too wide, as four were by 15 to 23% in our tests."], "structure": {"cell": {"a": 8.665, "c": 12.248}, "sites": [["Na", "18b", 0.0025, 0.3187, 0], ["V", "6a", 0, 0, 0.2866], ["O", "18b", 0.147, 0.4809, 0.4944], ["Se", "6a", 0, 0, 0.0936]], "relaxed_in": "r²SCAN", "starting_structure": "a calculated one, made by putting other elements into a structure from the Materials Project or the Crystallography Open Database and relaxing it with the learned potential PET-OMat"}, "values": {"mean_charges_e": {"Na": 0.88, "V": 2.05, "O": -1.16, "Se": -1.19}, "mean_basin_volumes_Å3": {"Na": 9.2, "V": 8.2, "O": 18.6, "Se": 41.3}}, "ground_state": {"method": "r²SCAN", "program": "our DFT code", "energy_above_hull_meV_per_atom": 0, "magnetic_order": "none"}, "run_times": {"this_property": ["Our DFT code, r²SCAN single point with Bader charges (16 atoms, 175 k-points): 39 s on 4 vCPUs (Intel Xeon)."]}}